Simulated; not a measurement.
{"formula": "Pd3Pt2Al", "space_group": "Cmmm", "property": "relaxed structure and formation energy", "method": {"name": "r²SCAN", "program": "our DFT code", "known_error": "On alloys and other crystals with few anions or none in our tests, it missed measured formation enthalpies by 0.05 eV per atom and volumes by 1.5% on average. Its competing phases and elements may have used any of our builds. Put on one zero, their energies agreed within 0.13 meV per atom in nine of ten, but about one magnetic run in fifty ended in another state."}, "notes": ["A learned potential took the relaxation's first steps, and DFT finished it. No distortion of lower symmetry was looked for, except any that an order of spins or orbitals brings, so the crystal may be unstable against one.", "The values with spin–orbit coupling rest on a further run, with no atom moved. All the others leave it out. In our tests on six compounds, our DFT code and VASP differed by 0.01 eV per atom on average in the coupling's effect on the formation energy.", "The hull is built from a list of measured and predicted phases of these elements, in the same method. Most of those were relaxed by a learned potential and then loosely by DFT, which in a few left the potential's cell as it was.", "In our tests the cohesive energies of 22 transition metals missed by 0.4 eV per atom on average, and a compound carries its elements' errors in proportion.", "The states at the Fermi level are averaged over about 0.1 eV.", "A label such as Pd1 counts that element's sites, in the structure's order.", "The formation energy is relative to fcc Pd (ferromagnetic in r²SCAN, unlike the real metal; the moments lower that metal by about 10 meV per Pd atom), fcc Pt and fcc Al.", "Our list of phases has no other structure of this formula, so none was compared."], "structure": {"cell": {"a": 3.923, "b": 11.481, "c": 3.916}, "sites": [["Pd", "2a", 0, 0, 0], ["Pd", "4j", 0, 0.1623, 0.5], ["Pt", "4i", 0, 0.337, 0], ["Al", "2c", 0.5, 0, 0.5]], "relaxed_in": "r²SCAN", "before_relaxation": {"source": "a guess, made by putting other elements into another crystal's structure, and relaxing or resizing it with learned potentials", "space_group": "Cmmm", "cell": {"a": 3.966, "b": 11.387, "c": 3.918}, "sites": [["Pd", "2a", 0, 0, 0], ["Pd", "4j", 0, 0.161, 0.5], ["Pt", "4i", 0, 0.3373, 0], ["Al", "2c", 0.5, 0, 0.5]]}}, "values": {"formation_energy_eV_per_atom": -0.477, "energy_above_hull_meV_per_atom": 9, "cohesive_energy_eV_per_atom": 5.02, "band_gap_eV": 0.0, "states_at_fermi_level_per_eV_per_atom": 0.72, "unenhanced_sommerfeld_coefficient_mJ_per_K2_per_mol_of_atoms": 1.7, "density_g_per_cm3": 13.87, "volume_Å3_per_atom": 14.7, "magnetic_order": "none", "formation_energy_with_spin_orbit_eV_per_atom": -0.466, "band_gap_with_spin_orbit_eV": 0.0, "states_at_fermi_level_with_spin_orbit_per_eV_per_atom": 0.74, "dimensions_of_bonding": 3, "is_polar": false, "nearest_neighbours_Å": {"Pd–Pd": 2.7, "Pd–Al": 2.71, "Pt–Al": 2.71}, "neighbours": {"Pd1": "4 Pd at 2.70 Å, 4 Pt at 2.71 Å and 4 Al at 2.77 Å [cuboctahedron]", "Pd2": "4 Pd (2 at 2.70 and 2 at 2.81 Å), 2 Al at 2.71 Å and 6 Pt (4 at 2.77 and 2 at 2.80 Å) [cuboctahedron]", "Pt": "2 Al at 2.71 Å, 8 Pd (2 at 2.71, 4 at 2.77 and 2 at 2.80 Å) and 2 Pt at 2.80 Å [cuboctahedron]", "Al": "8 Pd (4 at 2.71 and 4 at 2.77 Å) and 4 Pt at 2.71 Å [cuboctahedron]"}, "shortest_distances_of_other_pairs_Å": {"Al–Al": 3.92}, "lowest_mixture_of_other_formulas": [{"formula": "Pd5Al", "space_group": "Pnma", "share_of_atoms": 0.5, "formation_energy_eV_per_atom": -0.463, "structure_is_from": "the Materials Project"}, {"formula": "Pd2Pt5Al", "space_group": "I4/mmm", "share_of_atoms": 0.333, "formation_energy_eV_per_atom": -0.395, "structure_is_by_analogy": true}, {"formula": "Pt3Al", "space_group": "P4/mbm", "share_of_atoms": 0.167, "formation_energy_eV_per_atom": -0.736, "structure_is_from": "the Materials Project"}], "energy_above_that_mixture_meV_per_atom": 9}, "notes_on_the_results": {"notes": ["The relaxed crystal is itself among the listed phases, one built by analogy with a form of Pd₃Pt₂Sb.", "No lower state came from starting with parallel or opposed spins."]}, "run_times": {"relaxation_and_ground_state": ["The learned potential PET-MAD, first guess at the structure, which DFT may not use (6 atoms): 9 s on 4 vCPUs (AMD EPYC).", "Our DFT code, r²SCAN single point, 11 runs: from 8 s (6 atoms, 324 k-points, light settings) to 23 s (12 atoms, 200 k-points, spin-polarised, light settings) on 4 vCPUs (AMD EPYC), summing to 2.4 min.", "Our DFT code, r²SCAN single point, 2 runs (12 atoms, spin-polarised, light settings): 6 s (270 k-points) and 11 s (162 k-points) on 16 vCPUs (AMD EPYC).", "Our DFT code, r²SCAN relaxation (6 atoms, 400 k-points, 5 steps): 17 s on 4 vCPUs (AMD EPYC).", "Our DFT code, r²SCAN relaxation (6 atoms, 972 k-points, 4 steps): 9 s on 16 vCPUs (AMD EPYC).", "Our DFT code, r²SCAN single point with band energies (6 atoms, 480 k-points, bands at 375 k-points): 8 s on 16 vCPUs (AMD EPYC).", "Our DFT code, r²SCAN single point with density of states (6 atoms, 256 k-points, 2,048-point k-mesh for the density of states): 26 s on 4 vCPUs (AMD EPYC).", "Our DFT code, r²SCAN+SOC single point with density of states (6 atoms, 256 k-points, 2,048-point k-mesh for the density of states): 18 s on 16 vCPUs (AMD EPYC).", "Together these used 27 vCPU-minutes."]}}